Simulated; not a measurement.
{"step": "IrF6* + SiI3* → IrF5* + SiFI3*", "face": "IrSi(011)", "about": "Part of a network of reactions for the thermal atomic layer deposition of IrSi on itself. The slab was cut from the crystal at rev-vdW-DF2's lattice (a = 5.556, b = 3.295, c = 6.265 Å), and is 7.4 Å thick, with its lowest 50% of atoms held and Si outermost. In rev-vdW-DF2 it had the lowest surface energy, by only 1 to 3%, of 38 endings of 9 low-index faces that aren't polar, each in its smallest cell, at chemical potentials midway between those of the film's equilibria with its two neighbouring solids. In rev-vdW-DF2's tests of this slab with Cl, CO and an adatom, a finer k-mesh than the energies' moved an energy of adsorption by up to 0.03 eV (1.6%), and more held layers by 0.07 eV (4.1%), where the percentages are of those energies' mean size.", "method": "Plane-wave PAW DFT in our DFT code. rev-vdW-DF2 made the structures and vibrations, from starts that learned potentials proposed, and r²SCAN+rVV10, optB88-vdW and RPBE are single points on those structures. optB88-vdW is close kin to rev-vdW-DF2, so their agreement shows little, and RPBE has no dispersion, so it binds large fragments too weakly. A star marks what is adsorbed. Each fragment is alone in its cell on a clean face, where a film that grows is crowded and rough. Energies are electronic, with no zero-point energy unless they say so. The slab is Ir48Si48, with its lowest 48 atoms held, in a cell of 1.57 nm² by 27.5 Å, with a dipole correction. Its k-mesh is 2×2 shifted for structures and 2×2 shifted for energies, which are extrapolated from a Gaussian smearing of 0.2 eV. Each energy had a search for lower electronic states. rev-vdW-DF2's also tested for a magnet, and the other methods have spin only where it found one. Wavenumbers are with the slab held still, so by the reduced mass the stretch of a bond to one of its atoms is too low, by up to about half where that atom is much the lighter. Reactants and products are each at their lowest found, and apart, from runs that aren't among those timed here. For a metal complex that any cycle doses, a whole silane, H2, O2, O3 and N2O, that is only among the forms in which it lands from the gas. Atoms count as bonded within 1.22 times the sum of their covalent radii plus 0.1 Å, and hollows of different stacking aren't told apart.", "search": "The learned potential PET-MAD began 36 scans and 80 guesses with the bonds half made, and refined the lowest. Another learned potential climbed from 32 copies of the lowest tops. DFT tried 1 of the lowest paths, and a lower one may exist. Moves between sites and conformers are taken to be faster than the step. One calculator jumped between all these structures, which is the likely cause of any warning on its trajectory's energy.", "known_errors": ["Against 15 barriers of small molecules on Ru, Rh, Ir and NiAl, derived from measurements (three are those of functionals that match molecular beams, one of them RPBE), the mean absolute error was 0.41 eV (46% of the mean size) in rev-vdW-DF2, 0.50 (55%) in r²SCAN+rVV10, 0.35 (39%) in optB88-vdW and 0.16 (18%) in RPBE. On average rev-vdW-DF2 put the 7 from the gas 0.56 eV (77%) too low, the 5 splittings on the surface 0.29 eV (31%) too low and the 3 recombinations 0.28 eV (22%) too high. In rev-vdW-DF2, 29 differences between them of over 0.2 eV (0.87 on average) were 58% off, and 86% had the right sign. So rev-vdW-DF2 missed our pass mark (0.2 eV and 25%, with differences under 50% off and 85% right in sign). RPBE met it. Trends between faces are barely tested. No measured case had a halogen, a precursor or a large ligand, or was on Mo or a silicide.", "In all 26 whole reactions that were checked against tabulated enthalpies (of metal halides, carbonyls and RuO₄), all four methods put the way from the gaseous precursor to the film too far uphill, by a mean 1.6 to 1.9 eV a molecule (47% to 57% of the mean size). Their spread doesn't show this error, and how it's shared among the steps is unknown.", "A random 162 steps were searched again on PET-MAD alone, about three times as hard and from another seed. In rev-vdW-DF2 its top was over 0.1 eV lower (about 14% of a typical barrier) in 24, and that much higher in 11. Only 10 of the lower ones were converged saddles that lead to the products, and those were at most 0.5 eV lower.", "As a test of the program alone, VASP made r²SCAN+rVV10 single points on the same structures for 1099 steps of smaller fragments without spin. Its barriers differed from our DFT code's by a mean 0.004 eV (0.6% of their mean size), and by at most 0.03."], "outcome": "On the lowest proposed path DFT couldn't converge this step's saddle, so the barrier is only an estimate, which may be too high or too low. The top is no stationary point: DFT relaxed it with its reacting coordinates held where PET-MAD's path was highest, and with springs on any other bond within the adsorbate that was about to part. Its distances from the slab were held too, as a first relaxation slid away from that point or was otherwise unsound. ", "reaction_energy_eV": {"rev-vdW-DF2": -0.94, "r²SCAN+rVV10": -0.95, "optB88-vdW": -1.01, "RPBE": -0.71, "range": "0.30 eV, 33% of their mean size (0.07 eV without RPBE)", "signs": "agree"}, "in_rev-vdW-DF2": {"apart": {"IrF6*": "F to 1 Si (×2)", "SiI3*": "I to 1 Si (×2); Si to 1 Ir", "IrF5*": "Ir to 1 Ir and 2 Si; F to 1 Si (×2)", "SiFI3*": "I to 1 Ir"}, "at_the_top": {"bonds_to_the_slab_Å": {"F2–Ir(s)": [2.36], "F5–Si(s)": [1.68], "F7–Ir(s)": [2.32], "I11–Si(s)": [2.94]}, "own_bonds_Å": {"Ir1–F2": 1.96, "Ir1–F3": 1.91, "Ir1–F4": 2.34, "Ir1–F5": 2.26, "Ir1–F6": 1.89, "Ir1–F7": 1.98, "F4–Si9": 1.99, "I8–Si9": 2.44, "Si9–I10": 2.4, "Si9–I11": 2.52}, "bader_charge_e": -1.38, "bader_charges_e": {"Ir1": 1.78, "F2": -0.63, "F3": -0.57, "F4": -0.76, "F5": -0.83, "F6": -0.54, "F7": -0.62, "I8": -0.35, "Si9": 1.76, "I10": -0.36, "I11": -0.28}, "work_function_eV": {"clean": 4.95, "with_it": 5.12}, "d_band_centre_of_the_bonded_atoms_when_clean_eV": -2.11, "moment_of_the_cell_μB": 2.07, "largest_move_of_a_slab_atom_Å": 0.21, "wavenumbers_cm-1": "229i 23i 8i 11 15 22 30 32 46 49 55 66 72 76 96 112 131 171 174 179 206 222 224 250 261 350 387 447 451 472 500 586 600", "structure_Å": "Ir1 0.00 0.00 2.91; F2 0.73 -1.25 1.59; F3 -0.95 1.05 4.18; F4 1.39 1.88 3.07; F5 -1.93 -0.45 1.82; F6 1.12 -0.87 4.16; F7 -0.29 1.25 1.41; I8 4.61 3.40 3.26; Si9 2.25 3.47 3.88; I10 1.72 3.31 6.22; I11 1.17 5.54 2.95; Ir(s) 1.60 -1.03 -0.59; Si(s) -2.35 -0.29 0.21; Ir(s) -0.49 0.93 -0.88; Si(s) 1.42 5.67 0.03"}}, "notes": ["IrF6* is taken as it lands from the gas, with no full bond from its Ir to the slab. A form with one may be much lower, and may be the one in which it lands on another face.", "SiFI3* is taken as it lands from the gas, with no full bond from its Si to the slab. A form with one may be much lower, and may be the one in which it lands on another face."], "run_times": ["a search for a fragment's poses with the learned potential PET-MAD (103 atoms): 620 s on 16 vCPUs (AMD EPYC).", "a search for a step's saddles with the learned potential PET-MAD (107 atoms): 3,876 s on 16 vCPUs (Intel Xeon).", "rev-vdW-DF2 search for a saddle and its ends in our DFT code, with the learned potential PET-MAD choosing the steps (107 atoms): 4,918 s on 16 vCPUs (AMD EPYC).", "rev-vdW-DF2 relaxation of a slab in our DFT code (96 atoms): 55 s on 16 vCPUs (AMD EPYC).", "rev-vdW-DF2 single point on a slab in our DFT code, with a search for lower electronic states, 3 runs (96 to 107 atoms): 26 to 1,438 s each on 16 vCPUs (AMD EPYC, Intel Xeon).", "r²SCAN+rVV10 single point on a slab in our DFT code, with a search for lower electronic states, 2 runs (96 to 107 atoms): 161 to 974 s each on 16 vCPUs (AMD EPYC).", "optB88-vdW single point on a slab in our DFT code, with a search for lower electronic states, 2 runs (96 to 107 atoms): 31 to 393 s each on 16 vCPUs (AMD EPYC).", "RPBE single point on a slab in our DFT code, with a search for lower electronic states, 2 runs (96 to 107 atoms): 26 to 304 s each on 16 vCPUs (AMD EPYC).", "searches for saddles and their ends with a learned potential, and not DFT (107 atoms): 50 s on one shared H100.", "rev-vdW-DF2 relaxation of a held top in our DFT code, with the learned potential PET-MAD choosing the steps (107 atoms): 930 s on 16 vCPUs (Intel Xeon).", "rev-vdW-DF2 force constants of an adsorbate by finite differences in our DFT code, 2 runs (107 atoms): 1,734 to 2,234 s each on 16 vCPUs (AMD EPYC, Intel Xeon)."]}